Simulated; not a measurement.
{"formula": "K2Cu2Te5", "space_group": "Cmcm", "property": "plasma frequency and Fermi velocity", "method": {"name": "r²SCAN+rVV10", "program": "The DFT code and BoltzTraP2 26.3.1", "known_error": "In our tests on 28 metals, its plasma frequencies missed the measured ones by 13% in the median and were mostly too high, most of all in the magnets Fe and FeSn, at 1.7 and 2.6 times the measured."}, "notes": ["BoltzTraP2 interpolated the bands from 487 irreducible k-points. The sums over the Fermi surface are at 300 K, without spin–orbit coupling. The plasma frequency is Drude's, unscreened. All electrons are taken to have one mean free path λ, which isn't calculated. Correlations that make electrons heavier are left out.", "The remaining notes are on the crystal's structure and ground state.", "r²SCAN+rVV10 puts Cu's and Ag's filled d levels too high, so such a compound's gap is typically 0.6 to 1.1 eV too narrow, and can close."], "caution": "Some of these results are doubtful; see the notes after them.", "values": {"plasma_frequency_eV": 0.45, "rms_fermi_velocity_1e5_m_per_s": 2.03, "resistivity_times_mean_free_path_1e-16_ohm_m2": 572, "lowest_plasma_frequency_eV": 0.38, "highest_plasma_frequency_eV": 0.52, "resistivity_times_mean_free_path_along_best_axis_1e-16_ohm_m2": 412, "resistivity_times_mean_free_path_along_worst_axis_1e-16_ohm_m2": 729}, "structure": {"cell": {"a": 11.336, "b": 7.699, "c": 11.95}, "sites": [["K", "8e", 0.2046, 0, 0], ["Cu", "8g", 0.1109, 0.4225, 0.25], ["Te", "4c", 0, 0.968, 0.25], ["Te", "8f", 0, 0.3451, 0.0636], ["Te", "8g", 0.1932, 0.7368, 0.25]], "relaxed_in": "r²SCAN+rVV10", "starting_structure": "a measured one from the Crystallography Open Database"}, "ground_state": {"method": "r²SCAN+rVV10", "program": "dft", "energy_above_hull_meV_per_atom": 7, "magnetic_order": "none"}, "notes_on_the_results": {"notes": ["The plasma frequency is 0.52 eV along a, 0.43 along b and 0.38 along c, with a root mean square of 0.45. On their own k-mesh, these sums have 0.053 states per eV and atom at the Fermi level.", "The resistivity times λ is 412 × 10⁻¹⁶ Ω m² along a, 693 along b and 729 along c, with a harmonic mean of 572.", "In this method it has few carriers, whose number rests on a slight overlap of the bands, so these figures are only rough."]}, "run_times": {"this_property": ["r²SCAN+rVV10 single point with band energies, 7 runs (18 atoms, 96 k-points): from 20 s (bands at 32 k-points) to 70 s (bands at 487 k-points) on 16 vCPUs (AMD EPYC), summing to 5.4 min.", "BoltzTraP2, band interpolation and Boltzmann transport, 4 runs (18 atoms, 6 bands): from 3 s (32 irreducible k-points) to 5 s (487 irreducible k-points) on 4 vCPUs (AMD EPYC), summing to 14 s.", "Together these used 88 vCPU-minutes."]}}